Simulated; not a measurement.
{"formula": "SrLa2S2F4", "space_group": "I4/mmm", "property": "point defect", "of": {"defect": "La vacancy"}, "method": {"name": "HSE06 supercell at one k-point, with the atoms held where r²SCAN left them after a search in PBEsol, and corrected for its size", "program": "VASP 6.6.1, with our DFT code for the band gap and the permittivities, and pydefect 0.10.1 for the correction"}, "notes": ["Charges from +3 to −3 were calculated, in a supercell of 81 atoms whose images lie 12.2 Å apart. There, at one mean-value k-point, away from Γ, VASP relaxed 49 defect structures with PBEsol, and then, with r²SCAN, the best at each charge that the defect held. A relaxation stops, often at its first step in the second functional, once it is predicted to gain under 4 meV more in the first or 8 meV in the second, and that gain is counted. One that runs out of steps may have up to 50 meV left. The size correction (after Kumagai and Oba) uses a static permittivity of 11.3 to 14.9 by axis.", "Only the nearest neighbours are listed, so longer bonds may be left out.", "The remaining notes are on the crystal's structure and ground state.", "The gap in r²SCAN is typically 20 to 30% too narrow, by our tests."], "caution": "Some of these results are doubtful; see the notes after them.", "structure": {"cell": {"a": 4.062, "c": 19.747}, "sites": [["Sr", "2a", 0, 0, 0], ["La", "4e", 0, 0, 0.345], ["S", "4e", 0, 0, 0.1966], ["F", "8g", 0, 0.5, 0.0726]], "relaxed_in": "r²SCAN", "starting_structure": "a calculated one, made by putting other elements into a structure from the Materials Project or the Crystallography Open Database and relaxing it with the learned potential PET-OMat"}, "values": {"host_band_gap_eV": 2.75, "stable_charges": [3, 1, -1, -3], "transition_levels": [{"charges": "+3/+1", "above_valence_band_eV": 0.66, "below_conduction_band_eV": 2.08}, {"charges": "+1/-1", "above_valence_band_eV": 1.28, "below_conduction_band_eV": 1.47}, {"charges": "-1/-3", "above_valence_band_eV": 1.57, "below_conduction_band_eV": 1.18}]}, "ground_state": {"method": "r²SCAN", "program": "our DFT code", "energy_above_hull_meV_per_atom": 1, "magnetic_order": "none"}, "notes_on_the_results": {"notes": ["VASP then ran HSE06 on seven of the defect's structures and on the perfect cell, with the atoms held. Those are the states that were stable in r²SCAN or might become so, and the hybrid hasn't tested any other charge. The valence-band top is the perfect cell's highest level, moved by r²SCAN's step from its k-point to the true top, and the gap of 2.7 eV is HSE06's by our DFT code.", "As the Fermi level rises through the gap, the defect's charge goes from +3 to +1, then −1, then −3. (+3/+1) lies 0.66 eV above the valence-band top and 2.08 eV below the conduction-band bottom. It takes more than one electron at once (negative U), and there the charge +2 lies 0.40 eV higher. (+1/−1) lies 1.28 eV above the valence-band top and 1.47 eV below the conduction-band bottom. It takes more than one electron at once (negative U), and there the charge 0 lies 0.64 eV higher. (−1/−3) lies 1.57 eV above the valence-band top and 1.18 eV below the conduction-band bottom. It takes more than one electron at once (negative U), and there the charge −2 lies 0.48 eV higher.", "Counting from the valence-band top, the study from r²SCAN's energies, in the same gap, has (+3/+1) at 0.53 eV; (+1/−1) at 1.21 eV; (−1/−3) at 1.44 eV.", "At a charge of −3, its 4 nearest F (at first 2.60 Å away) move about 0.5 Å outwards, and its 5 nearest S (at first 2.93 to 2.99 Å away) move about 0.1 Å outwards. At a charge of −1, its 4 nearest F (at first 2.60 Å away) move about 0.5 Å outwards, and its 5 nearest S (at first 2.93 to 2.99 Å away) move by up to 0.1 Å outwards and 0.8 Å inwards, and two S have formed a bond of 2.08 Å. At a charge of +1, one S atom nearby moves 2.4 Å, into the empty site, and then has 2 S at 2.07 Å. At a charge of +3, one S atom nearby moves 2.7 Å, into the empty site, and then has 2 S at 2.07 Å, and 5 atoms have between them formed 3 S–S bonds of 2.08 Å.", "At a charge of −1 at least one starting structure didn't settle, or rearranged the whole cell, and is left out. At a charge of −1 or above, the vacancy's holes can bond the anions around it in many ways. So further starting structures brought those anions together, or moved one towards the empty site. The most promising new structures, if any, were also relaxed in r²SCAN, and count where it finds them clearly lower. A still lower one isn't ruled out. Much of the conduction-band bottom lies on La, whose 4f levels r²SCAN misplaces, so the defect's levels are less sure than usual.", "HSE06 often makes so wide a gap too narrow, by a few tenths of an eV or, in the widest, by over 2 eV, so levels may lie further from one edge or both than is given, and one just inside the true gap may be missed."], "on_the_method": {"known_error": "This sort of defect wasn't checked systematically, but donors' levels deeper than 0.1 eV were 0.3 eV from measured ones on average, and anion vacancies' 0.5 eV."}}, "run_times": {"this_property": ["Our DFT code, r²SCAN single point (9 atoms, 64 k-points): 6 s on 4 vCPUs (Intel Xeon).", "Our DFT code, HSE06 single point with band energies (9 atoms, 64 k-points, bands at 1 k-point): 9.2 min on 16 vCPUs (Intel Xeon).", "Our DFT code, r²SCAN single point with band energies (9 atoms, 147 k-points, bands at 4 k-points): 8 s on 4 vCPUs (Intel Xeon).", "Our DFT code, r²SCAN DFPT Γ-point phonons, permittivity and Born charges with their ground state (9 atoms, 100 k-points, further k-points of its own for the field's response): 20 s on 16 vCPUs (AMD EPYC).", "pydefect, finite-size charge corrections, 55 runs: 1 to 8 s each on 4 vCPUs, summing to 2.3 min.", "Its runs, timed or not, include those on the perfect crystal, and the semilocal search for the defect's structures."]}}